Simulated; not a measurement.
{"title": "On amorphous GaF₃, one Ga atom takes 1 Cl in exchange for the surface's halide", "sort": "ligand exchange", "process": "A model of a step in thermal atomic layer etching. Materials and reagents are varied systematically, so this pair needn't be a known or workable etch.", "surface": "amorphous GaF₃. The reacting atom is one of the top Ga atoms, chosen for its low coordination. It starts with 5 F as neighbours, of which 1 F is terminal.", "notation": "Each energy is that of its equation's right side less the left, so it's negative where energy is released. What isn't in square brackets is a gas.", "series": [{"series": "On fluorides and fluorinated surfaces, a metal atom takes 1 Cl in exchange for the surface's halide", "what_changes": "the surface", "here": "amorphous GaF₃"}, {"series": "On surfaces of GaF₃, a metal atom takes 1 Cl in exchange for the surface's halide", "what_changes": "the face or the site", "here": "amorphous GaF₃"}, {"series": "On amorphous GaF₃, one Ga atom takes 1 of an anionic ligand in exchange for the surface's halide", "what_changes": "the ligand", "here": "Cl"}, {"series": "On amorphous GaF₃, one Ga atom takes one Cl after another", "what_changes": "their number", "here": 1}], "method": {"slab": "The slab is the lowest of 16 melts that were quenched within about 25 ps by the learned potential PET-MAD with D3(BJ). Both its sides were relaxed in r²SCAN+rVV10 before its lowest atoms were held. For this record DFT relaxed all but the 37 held atoms of the slab's 96 (Ga₂₄F₇₂), in a periodic cell of 11.80 by 11.80 Å at 90° (1.39 nm²) that is 30 Å high.", "dft": "Plane-wave PAW DFT in our DFT code, with a cutoff of 570 eV (around which the plane waves fade out), the Γ point alone, Gaussian smearing of 0.02 eV and a dipole correction. Each gas is one molecule in a box, at the same cutoff. Structures were converged on r²SCAN+rVV10's own forces, to 0.03 eV/Å unless a doubt says otherwise, by our optimiser, in which a learned potential only chooses the next point. Each energy is then a single point with a search for lower electronic states, magnetic ones included. The values in HSE06-D3(BJ), rev-vdW-DF2, RPBE and ωB97M-V are such single points on r²SCAN+rVV10's structures, and not those methods' own minima or saddles. RPBE has no dispersion term, so can put a state that dispersion binds, as it does a large adsorbed molecule, far too high.", "search": "Each changed surface was searched with the potential PET-MAD-S 1.6, learned from r²SCAN without spin, with D3(BJ) added, in 144 to 672 relaxations from random starts, short hot dynamics, ligands placed anew and hops of anions. Only forms in which every ligand is whole and bonded to the reacting atom, and no other metal atom has moved by over 1.6 Å, were counted. Those counts include a deeper search, from new starts and with more moves of anions, for the surface without its Ga atom and 3 F. The vacancy was also searched without the limit on moves. Molecules' shapes and spins were searched with the learned potential OrbMol-v2. DFT relaxed the lowest one or few of each, and its own lowest is given. A lower form may exist."}, "known_errors": ["This sort missed our check against the temperatures at which chlorosilanes and TiCl₄ begin to etch fluoride powders, which tests only an order. Over 17 cases, the energy of an atom's whole removal from one flat face in r²SCAN+rVV10 put 28 of 38 like pairs (74%) in the measured order, where the mark was 75% and chance gives 50%. Those cases rest on seven slabs, and no other ligand or sort of surface was tested.", "A search with twice the effort and another seed led DFT to a form of one of the changed surfaces over 0.1 eV lower in 11 of 46 repeated cases (by up to 1.33 eV). Those repeats were made without any deeper search. On halides, slabs with 1.5 to 2.1 times the atoms changed 12 cases' energies by 0.076 eV on average (2.1% of their mean size), and by at most 0.22. VASP, on the same structures and where it found the same total moments, changed 26 cases' energies by 0.035 eV on average (1.3% of their mean size), and by at most 0.18. A finer k-mesh changed 24 cases' energies by 0.007 eV on average (0.2% of their mean size), and by at most 0.08.", "With two or more ligands on the atom, one search alone can miss a far lower form. ", "Molecules and crystals passed our check of the changes between like cases, against measured or tabulated enthalpies, which include the vibrations that these energies lack. r²SCAN+rVV10's mean errors, with their shares of the enthalpies' mean size, were 0.17 eV (5%) for 19 sublimations of halides, 0.10 eV (9%) for 13 gaseous dimers and adducts, 0.31 eV (33%) for 9 gas reactions that each exchange two to four F for Cl (half of it from InF₃ alone) and 0.33 eV (35%) for 4 reactions that form gaseous acetylacetonates. In the first two groups its values mostly lie above the enthalpies. On r²SCAN+rVV10's structures the four shares were 4, 8, 50 and 52% in HSE06-D3(BJ); 11, 10, 39 and 46% in rev-vdW-DF2; 43, 42, 41 and 53% in RPBE; 4, 5, 35 and 24% in ωB97M-V.", "Energies are electronic ones, extrapolated to no smearing, with no zero-point, thermal or entropy terms and no spin–orbit coupling. They hold for this slab and coverage, and the slab's size wasn't varied for this case.", "These are differences between minima. No barrier was calculated, nor any decomposition of the ligands, and each gas is the one written molecule, though some would condense or form larger ones."], "doubts": ["An amorphous surface has many unlike sites, and this is one site of one small model."], "values": [{"quantity": "energy to take up the last ligand from its acid", "definition": "[the starting surface] + HCl → [the surface with 1 Cl on its Ga atom and 1 F fewer] + HF", "eV": {"r²SCAN+rVV10": -0.36, "HSE06-D3(BJ)": -0.46, "rev-vdW-DF2": -0.38, "RPBE": -0.33, "ωB97M-V": -0.4}, "agreement": "The 4 methods with dispersion agree on the sign, and span 0.10 eV, or 28% of r²SCAN+rVV10's value. RPBE, without dispersion, has the same sign as r²SCAN+rVV10."}, {"quantity": "energy for the atom to leave with its ligands", "definition": "[the surface with 1 Cl on its Ga atom and 1 F fewer] → [the surface without its Ga atom and 3 F] + GaF₂Cl", "eV": {"r²SCAN+rVV10": 3.04, "HSE06-D3(BJ)": 2.76, "rev-vdW-DF2": 2.43, "RPBE": 1.62, "ωB97M-V": 2.96}, "agreement": "The 4 methods with dispersion agree on the sign, and span 0.61 eV, or 20% of r²SCAN+rVV10's value. RPBE, without dispersion, has the same sign as r²SCAN+rVV10."}, {"quantity": "energy for the atom to leave as its plain halide", "definition": "[the starting surface] → [the surface without its Ga atom and 3 F] + GaF₃", "eV": {"r²SCAN+rVV10": 3.1, "HSE06-D3(BJ)": 2.78, "rev-vdW-DF2": 2.46, "RPBE": 1.69, "ωB97M-V": 2.98}, "agreement": "The 4 methods with dispersion agree on the sign, and span 0.64 eV, or 21% of r²SCAN+rVV10's value. RPBE, without dispersion, has the same sign as r²SCAN+rVV10."}, {"quantity": "energy of the whole removal from this site", "definition": "[the starting surface] + HCl → [the surface without its Ga atom and 3 F] + GaF₂Cl + HF", "eV": {"r²SCAN+rVV10": 2.69, "HSE06-D3(BJ)": 2.31, "rev-vdW-DF2": 2.05, "RPBE": 1.29, "ωB97M-V": 2.55}, "agreement": "The 4 methods with dispersion agree on the sign, and span 0.64 eV, or 24% of r²SCAN+rVV10's value. RPBE, without dispersion, has the same sign as r²SCAN+rVV10."}, {"quantity": "energy of the vacancy's healing", "definition": "[the surface without its Ga atom and 3 F] → [the surface without its Ga atom and 3 F, with its other metal atoms free to change sites]", "eV": {"HSE06-D3(BJ)": 0.04, "rev-vdW-DF2": -0.03, "RPBE": 0.35}}, {"quantity": "dimerisation energy of the product", "definition": "2 GaF₂Cl → (GaF₂Cl)₂", "eV": {"r²SCAN+rVV10": -1.84, "HSE06-D3(BJ)": -1.64, "rev-vdW-DF2": -1.48, "RPBE": -1.11, "ωB97M-V": -1.74}, "agreement": "The 4 methods with dispersion agree on the sign, and span 0.36 eV, or 20% of r²SCAN+rVV10's value. RPBE, without dispersion, has the same sign as r²SCAN+rVV10."}, {"quantity": "energy to take up the last ligand from another reagent", "definition": "[the starting surface] + SiCl₄ → [the surface with 1 Cl on its Ga atom and 1 F fewer] + SiFCl₃", "eV": {"r²SCAN+rVV10": -0.9, "HSE06-D3(BJ)": -0.89, "rev-vdW-DF2": -0.86, "RPBE": -0.79, "ωB97M-V": -0.92}, "agreement": "The 4 methods with dispersion agree on the sign, and span 0.06 eV, or 7% of r²SCAN+rVV10's value. RPBE, without dispersion, has the same sign as r²SCAN+rVV10."}, {"quantity": "energy of the whole removal from this site by that reagent", "definition": "[the starting surface] + SiCl₄ → [the surface without its Ga atom and 3 F] + GaF₂Cl + SiFCl₃", "eV": {"r²SCAN+rVV10": 2.14, "HSE06-D3(BJ)": 1.87, "rev-vdW-DF2": 1.57, "RPBE": 0.83, "ωB97M-V": 2.03}, "agreement": "The 4 methods with dispersion agree on the sign, and span 0.57 eV, or 27% of r²SCAN+rVV10's value. RPBE, without dispersion, has the same sign as r²SCAN+rVV10."}], "notes": ["The energies of leaving and removal are to the vacancy at the atom's own site. Adding the energy of healing gives them once its neighbours have moved."], "states": {"about": "All of these are r²SCAN+rVV10's, unless a key names another method. An atom's number is its place in the cell, and a bonded neighbour is any atom within about 1.3 times the sum of the covalent radii. A slab's gap and edges are those of the whole thin slab at its k-points, surface states and underside included, so they aren't the material's own. Where a molecule has no bound empty level, its LUMO is a state of its box. The dipole is the whole cell's, and is positive where its positive end is on top. Numbers differ from state to state. Positions are those of the reacting atom, its ligands and their bonded neighbours, or of the atoms around a vacancy, with the vacuum along +z.", "each": [{"state": "the starting surface", "formula": "Ga₂₄F₇₂", "bonded_neighbours_Å": {"Ga78": "F61 1.71, F7 1.83, F3 1.85, F26 1.97, F21 2.09"}, "bonds_that_tie_it_to_the_surface_Å": {"Ga78": [1.83, 1.85, 1.97, 2.09]}, "bader_charges_e": {"Ga78": 2.18}, "gap_eV": {"r²SCAN+rVV10": 4.3, "HSE06-D3(BJ)": 5.83}, "band_edges_from_the_vacuum_eV": {"r²SCAN+rVV10": {"highest_filled": -9.67, "lowest_empty": -5.37}, "HSE06-D3(BJ)": {"highest_filled": -10.86, "lowest_empty": -5.03}}, "dipole_e_Å": -0.21, "positions_Å": "F3 10.85 13.20 14.42; F7 8.50 12.63 12.60; F21 9.53 10.95 14.22; F26 8.63 14.87 13.99; F61 8.07 12.76 15.72; Ga78 9.02 12.97 14.32"}, {"state": "the surface with 1 Cl on its Ga atom and 1 F fewer", "formula": "Ga₂₄ClF₇₁", "other_starts_relaxed_by_dft_lie_higher_by_eV": [0.2, 0.24, 0.43], "bonded_neighbours_Å": {"Ga77": "F60 1.83, F3 1.85, F25 1.98, F20 2.14, Cl96 2.08"}, "bonds_that_tie_it_to_the_surface_Å": {"Ga77": [1.83, 1.85, 1.98, 2.14]}, "ligands'_bonds_to_metal_atoms_Å": ["Cl: Cl96–Ga77 2.08"], "rise_from_its_starting_place_Å": 0.04, "bader_charges_e": {"Ga77": 2.02, "Cl96": -0.51}, "gap_eV": {"r²SCAN+rVV10": 3.98, "HSE06-D3(BJ)": 5.04}, "band_edges_from_the_vacuum_eV": {"r²SCAN+rVV10": {"highest_filled": -9.16, "lowest_empty": -5.18}, "HSE06-D3(BJ)": {"highest_filled": -9.87, "lowest_empty": -4.83}}, "dipole_e_Å": -0.06, "positions_Å": "F3 10.83 13.20 14.41; F20 9.53 10.92 14.23; F25 8.63 14.90 13.98; F60 8.50 12.64 12.63; Ga77 8.99 12.99 14.36; Cl96 7.85 12.73 16.09"}, {"state": "HCl", "formula": "HCl", "bonded_neighbours_Å": {"H1": "Cl2 1.28"}, "bader_charges_e": {"H1": 0.29, "Cl2": -0.29}}, {"state": "HF", "formula": "HF", "bonded_neighbours_Å": {"H1": "F2 0.92"}, "bader_charges_e": {"H1": 0.72, "F2": -0.72}}, {"state": "the surface without its Ga atom and 3 F", "formula": "Ga₂₃F₆₉", "other_starts_relaxed_by_dft_lie_higher_by_eV": [0.23, 0.3, 0.41, 0.44], "bonded_neighbours_Å": {"F7": "Ga89 1.86, Ga78 1.90", "Ga89": "F20 1.72, F7 1.86, F27 1.88, F69 1.89, F19 1.99", "F20": "Ga89 1.72", "Ga85": "F19 1.84, F14 1.89, F2 1.89, F27 1.91, F42 1.91, F36 1.92", "F58": "Ga88 1.86, Ga91 2.01", "Ga88": "F58 1.86, F56 1.89, F51 1.90, F52 1.90, F45 1.91, F43 1.96", "Ga92": "F10 1.86, F34 1.87, F14 1.88, F21 1.88, F68 1.89, F35 1.91", "Ga91": "F3 1.72, F35 1.82, F56 1.90, F9 1.92, F58 2.01"}, "gap_eV": {"r²SCAN+rVV10": 4.92, "HSE06-D3(BJ)": 6.46}, "dipole_e_Å": 0.08, "positions_Å": "F7 -3.28 12.75 12.70; F20 -2.81 10.22 14.37; F58 -3.28 16.38 13.69; Ga85 0.28 12.53 12.82; Ga88 -4.76 16.15 12.58; Ga89 -2.33 11.18 13.03; Ga91 -2.24 17.69 12.59; Ga92 -0.26 15.35 10.89"}, {"state": "GaF₂Cl", "formula": "GaClF₂", "bonded_neighbours_Å": {"Ga1": "F2 1.72, F3 1.72, Cl4 2.08"}, "bader_charges_e": {"Ga1": 1.91, "F2": -0.7, "F3": -0.7, "Cl4": -0.52}, "homo_lumo_gap_eV": {"r²SCAN+rVV10": 6.06, "HSE06-D3(BJ)": 7.05}, "positions_Å": "Ga1 8.14 8.09 7.97; F2 8.77 8.44 6.41; F3 7.24 6.64 8.12; Cl4 8.46 9.36 9.60"}, {"state": "GaF₃", "formula": "GaF₃", "bonded_neighbours_Å": {"Ga1": "F4 1.72, F2 1.72, F3 1.72"}, "bader_charges_e": {"Ga1": 2.07, "F4": -0.69}}, {"state": "the surface without its Ga atom and 3 F, with its other metal atoms free to change sites", "formula": "Ga₂₃F₆₉", "other_starts_relaxed_by_dft_lie_higher_by_eV": [0.0, 0.36, 0.37, 0.51], "bonded_neighbours_Å": {"F3": "Ga85 1.89, Ga89 1.92", "F7": "Ga89 1.87, Ga78 1.89", "Ga89": "F20 1.72, F7 1.87, F36 1.90, F3 1.92, F69 1.92", "F20": "Ga89 1.72", "F58": "Ga88 1.88, Ga91 1.97", "Ga88": "F58 1.88, F51 1.88, F56 1.90, F45 1.91, F52 1.92, F43 1.93", "Ga79": "F36 1.85, F32 1.90, F48 1.90, F33 1.91, F19 1.94, F27 2.00", "Ga92": "F34 1.86, F10 1.87, F21 1.87, F14 1.88, F68 1.88, F35 1.92"}, "gap_eV": {"r²SCAN+rVV10": 4.79, "HSE06-D3(BJ)": 6.33}, "dipole_e_Å": 0.28}, {"state": "(GaF₂Cl)₂", "formula": "Ga₂Cl₂F₄", "bonded_neighbours_Å": {"Ga1": "F2 1.72, F3 1.90, F7 1.90, Cl4 2.08", "Ga5": "F6 1.72, F7 1.90, F3 1.90, Cl8 2.08"}, "bader_charges_e": {"Ga1": 1.96, "Ga5": 1.96, "F7": -0.74, "Cl8": -0.53}}, {"state": "SiCl₄", "formula": "SiCl₄", "bonded_neighbours_Å": {"Si1": "Cl3 2.02, Cl2 2.02, Cl5 2.02, Cl4 2.02"}, "bader_charges_e": {"Si1": 3.03, "Cl5": -0.76}}, {"state": "SiFCl₃", "formula": "SiCl₃F", "bonded_neighbours_Å": {"Si1": "F2 1.57, Cl3 2.01, Cl4 2.01, Cl5 2.01"}, "bader_charges_e": {"Si1": 3.14, "F2": -0.86, "Cl5": -0.76}}]}, "run_times": ["r²SCAN+rVV10 relaxation in our DFT code, with the learned potential PET-MAD choosing the steps, 15 runs (92 to 96 atoms): 38 to 136 s each on 16 vCPUs (AMD EPYC, Intel Xeon).", "r²SCAN+rVV10 single point in our DFT code, with a search for lower electronic states, 15 runs (92 to 96 atoms): 47 to 169 s each on 16 vCPUs (AMD EPYC, Intel Xeon).", "search for low forms with the learned potential PET-MAD and D3(BJ), 6 runs (92 to 96 atoms): 728 to 5,409 s each on 16 vCPUs (AMD EPYC, Intel Xeon).", "rev-vdW-DF2 single point in our DFT code, with a search for lower electronic states, 4 runs (92 to 96 atoms): 33 to 139 s each on 16 vCPUs (AMD EPYC, Intel Xeon).", "RPBE single point in our DFT code, with a search for lower electronic states, 4 runs (92 to 96 atoms): 45 to 85 s each on 16 vCPUs (Intel Xeon).", "HSE06-D3(BJ) single point in our DFT code, with a search for lower electronic states, 4 runs (92 to 96 atoms): 13 to 22 s each on one H100.", "ωB97M-V single point in our DFT code, with a search for lower electronic states, 4 runs (92 to 96 atoms): 26 to 44 s each on one H100.", "search for a molecule's low forms with the learned potential OrbMol-v2, 7 runs (2 to 7 atoms): 9 to 18 s each on 8 vCPUs (AMD EPYC, Intel Xeon).", "r²SCAN+rVV10 relaxation of a molecule in our DFT code, with the learned potential OrbMol-v2 choosing the steps, 7 runs (2 to 8 atoms): 12 to 21 s each on 16 vCPUs (AMD EPYC).", "r²SCAN+rVV10 single point of a molecule in our DFT code, with a search for lower electronic states, 6 runs (2 to 5 atoms): 27 to 37 s each on 8 vCPUs (AMD EPYC).", "rev-vdW-DF2 single point of a molecule in our DFT code, with a search for lower electronic states, 6 runs (2 to 5 atoms): 18 to 26 s each on 8 vCPUs (AMD EPYC).", "RPBE single point of a molecule in our DFT code, with a search for lower electronic states, 6 runs (2 to 5 atoms): 9 to 12 s each on 8 vCPUs (AMD EPYC).", "HSE06-D3(BJ) single point of a molecule in our DFT code, with a search for lower electronic states, 6 runs (2 to 5 atoms): 17 to 28 s each on 8 vCPUs (AMD EPYC).", "ωB97M-V single point of a molecule in our DFT code, with a search for lower electronic states, 6 runs (2 to 5 atoms): 60 to 99 s each on 8 vCPUs (AMD EPYC).", "r²SCAN+rVV10 single point of a molecule in our DFT code, with a search for lower electronic states (8 atoms): 23 s on 16 vCPUs (AMD EPYC).", "rev-vdW-DF2 single point of a molecule in our DFT code, with a search for lower electronic states (8 atoms): 20 s on 16 vCPUs (AMD EPYC).", "RPBE single point of a molecule in our DFT code, with a search for lower electronic states (8 atoms): 10 s on 16 vCPUs (AMD EPYC).", "HSE06-D3(BJ) single point of a molecule in our DFT code, with a search for lower electronic states (8 atoms): 11 s on one H100.", "ωB97M-V single point of a molecule in our DFT code, with a search for lower electronic states (8 atoms): 19 s on one H200."]}